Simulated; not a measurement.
{"formula": "Nd2Mn3Cu9As7", "space_group": "P-6", "property": "plasma frequency and Fermi velocity", "method": {"name": "r²SCAN", "program": "Our DFT code and BoltzTraP2 26.3.1", "known_error": "In our tests on 28 metals, its plasma frequencies missed the measured ones by 13% in the median and were mostly too high, most of all in the magnets Fe and FeSn, at 1.7 and 2.6 times the measured."}, "notes": ["BoltzTraP2 interpolated the bands from 3480 irreducible k-points. The sums over the Fermi surface are at 300 K, without spin–orbit coupling, averaged over magnetic domains. The plasma frequency is Drude's, unscreened. All electrons are taken to have one mean free path λ, which isn't calculated. Correlations that make electrons heavier are left out.", "These are the figures of the magnetic order that is given, and can change much with that order.", "The remaining notes are on the crystal's structure and ground state.", "Nd is calculated as trivalent, with its 4f electrons held in the core, so their moment and levels are left out. Its PAW file is pslibrary's, regenerated with an added f projector that was set by agreement with VASP.", "r²SCAN can give a metal moments that are too large, or that the real one lacks, and can choose the wrong order."], "caution": "Some of these results are doubtful; see the notes after them.", "structure": {"cell": {"a": 9.888, "c": 3.972}, "sites": [["Nd", "1a", 0, 0, 0], ["Nd", "1d", "1/3", "2/3", 0.5], ["Mn", "3j", 0.4465, 0.211, 0], ["Cu", "3j", 0.0889, 0.7104, 0], ["Cu", "3k", 0.0407, 0.2849, 0.5], ["Cu", "3k", 0.504, 0.4544, 0.5], ["As", "1f", "2/3", "1/3", 0.5], ["As", "3j", 0.0812, 0.4523, 0], ["As", "3k", 0.2484, 0.2112, 0.5]], "relaxed_in": "r²SCAN", "starting_structure": "a measured one from the Crystallography Open Database"}, "values": {"plasma_frequency_eV": 1.12, "rms_fermi_velocity_1e5_m_per_s": 3.03, "resistivity_times_mean_free_path_1e-16_ohm_m2": 126, "lowest_plasma_frequency_eV": 0.87, "highest_plasma_frequency_eV": 1.49, "resistivity_times_mean_free_path_along_best_axis_1e-16_ohm_m2": 70.5, "resistivity_times_mean_free_path_along_worst_axis_1e-16_ohm_m2": 209, "spin_polarisation_of_current_percent": -1}, "ground_state": {"method": "r²SCAN", "program": "our DFT code", "energy_above_hull_meV_per_atom": 32, "magnetic_order_without_4f_moments": "ferrimagnetic", "kind_of_order_is_decided_in_this_method": false}, "notes_on_the_results": {"notes": ["The plasma frequency is 0.87 eV in the ab plane and 1.49 along c, with a root mean square of 1.12.", "The resistivity times λ is 209 × 10⁻¹⁶ Ω m² in the ab plane and 70.5 along c, with a harmonic mean of 126.", "The mean plasma frequency is 0.78 eV for the majority spin and 0.79 eV for the minority spin, which add in squares. In these sums the two spins have 0.04 and 0.04 states per eV and atom, with root-mean-square velocities of 3.11 and 2.95 × 10⁵ m/s. With one relaxation time, the current's spin polarisation is 1%, in favour of the minority spin.", "In this method it has few carriers, whose number rests on a slight overlap of the bands, so these figures are only rough.", "The remaining notes are on the crystal's structure and ground state.", "The magnetic order is undecided, since the lowest states are too close to rank with confidence.", "A non-collinear magnetic order, of which none was calculated, is likely to be lower.", "In its magnetic order, a distortion shifts atoms by up to 0.03 Å, which is averaged out in the structure that is given."]}, "run_times": {"this_property": ["Our DFT code, r²SCAN single point with band energies, 29 runs (21 atoms, 468 k-points, spin-polarised): from 3.3 min to 16 min (both of those: bands at 290 k-points) on 16 vCPUs, summing to 3.2 h.", "BoltzTraP2, band interpolation and Boltzmann transport, 4 runs (21 atoms): from 3 s (12 bands, 64 irreducible k-points) to 8 s (13 bands, 1,263 irreducible k-points) on 4 vCPUs (Intel Xeon), summing to 17 s.", "BoltzTraP2, band interpolation and Boltzmann transport (21 atoms, 13 bands, 3,480 irreducible k-points): 40 s on 32 vCPUs (AMD EPYC).", "Together these used 51 vCPU-hours."]}}